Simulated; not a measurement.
{"formula": "Ba4SrMg5", "space_group": "P4/mmm", "property": "orbital make-up of the electronic states", "method": {"name": "r²SCAN, with Löwdin's projections of the states", "program": "our DFT code", "known_error": "In our tests on 61 crystals, our DFT code and VASP agreed within 0.05 eV on a centre and 1 point on a share nine times in ten, but another choice of orbitals often changes a share by 10 to 60% of itself, and typically moves a centre by 0.1 eV, or by 0.3 for an early metal's d and 0.7 for a metal's p."}, "notes": ["Our DFT code projects the states on free atoms' orbitals, made orthogonal by Löwdin's method, and our own script averages over energy, so counts and shares are approximate.", "A shell's centre is the mean energy of the middle 80% of its filled states, over all its element's atoms, and its marks are the means around their 10% and 90% points. Its count includes its share of the bonds, so a formally empty shell has one too.", "Energies are from the Fermi level, and states are counted down to −17 eV. A shell may have gaps between its marks, so its centre is a mean and needn't be a level. Weight in a distant band can pull a mark far out, and the centre too.", "Densities of states are of both spins, and are converged to about 5%, except beside narrow peaks and in dips. Those at the Fermi level are averaged over about 0.1 eV, so beside a steep edge they take in its tail.", "The rest of the states lies in shells that aren't named, such as most elements' outer s, or in no orbital, as between the atoms. Most metals' empty p shells aren't projected on, so their neighbours' counts and shares take in part of that weight.", "The empty d shells of Ba and Sr are projected on for the shares, and not for the counts.", "The d shells of Ba and Sr are wide enough to take in part of the neighbours' states, so their weight at the Fermi level can be too high.", "These states are calculated without spin–orbit coupling, which would split Ba 5p."], "structure": {"cell": {"a": 4.34, "c": 21.747}, "sites": [["Ba", "2g", 0, 0, 0.194], ["Ba", "2g", 0, 0, 0.3982], ["Sr", "1a", 0, 0, 0], ["Mg", "1d", 0.5, 0.5, 0.5], ["Mg", "2h", 0.5, 0.5, 0.0896], ["Mg", "2h", 0.5, 0.5, 0.2962]], "relaxed_in": "r²SCAN", "starting_structure": "a calculated one from the Alexandria database"}, "values": {"filled_shells": {"Ba 5p": {"electrons_per_atom": 6.0, "centre_eV": -14.24, "lower_mark_eV": -14.4, "upper_mark_eV": -14.1}}, "states_at_the_fermi_level_per_eV_per_atom": 0.77, "mean_states_per_eV_per_atom_in_ranges_from_the_fermi_level": {"−1.5 to 0 eV": 0.66, "−0.3 to 0 eV": 0.95, "0 to 0.3 eV": 0.79, "0 to 1.5 eV": 0.75}, "shares_at_the_fermi_level_percent": {"Ba 5d": 54, "Sr 4d": 12, "the rest": 34}, "states_at_the_fermi_level_per_eV_per_atom_of_its_element": {"Ba 5d": 1.04, "Sr 4d": 0.96}}, "ground_state": {"method": "r²SCAN", "program": "our DFT code", "energy_above_hull_meV_per_atom": 31, "magnetic_order": "none"}, "notes_on_the_results": {"notes": ["Within 1.5 eV of the Fermi level the density of states, per eV and atom and averaged over about 0.1 eV, is highest (1.20) at −0.40 eV. It stays above half of that from −0.83 to +0.97 eV. Within 1.5 eV of the Fermi level it is lowest (0.20) at the lower end of that range."]}, "run_times": {"this_property": ["Our DFT code, r²SCAN single point with density of states, 2 runs (10 atoms, 192 k-points, 675-point k-mesh for the density of states): 19 to 21 s each on 16 vCPUs (AMD EPYC).", "Of these, the runs added for the analysis of the shells (methods run: r²SCAN) used 5.6 vCPU-minutes.", "Of these, the runs added for the analysis of the Fermi level (methods run: r²SCAN) used 5.1 vCPU-minutes.", "A calculation may also rest on runs that weren't added for it."]}}